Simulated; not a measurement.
{"formula": "AgC4NH3I", "space_group": "P-1", "property": "relaxed structure and formation energy", "method": {"name": "r²SCAN+rVV10", "program": "dft", "known_error": "On molecular and organic crystals with hydrogen in our tests, none with a Hubbard U, it put 14 formation energies 0.1 eV per atom below their measured enthalpies, and made volumes 5% too small, on average. Its competing phases and elements may have used one too. Put on one zero, their energies agreed within 0.13 meV per atom in nine of ten, but about one magnetic run in fifty ended in another state."}, "notes": ["The values with spin–orbit coupling rest on a further run, with no atom moved. All the others leave it out.", "The hull is built from a list of measured and predicted phases of these elements, in the same method. Most of those were relaxed by a learned potential and then loosely by DFT, which in a few left the potential's cell as it was.", "In our tests the cohesive energies of 22 transition metals missed by 0.4 eV per atom on average, and a compound carries its elements' errors in proportion.", "The formation energy leaves out zero-point energy, which matters with so much hydrogen.", "An organic compound can lie far above the hull and still keep, since its bonds change only over high barriers.", "A label such as C1 counts that element's sites, in the structure's order.", "The formation energy is relative to fcc Ag, graphite, N₂ molecules, H₂ molecules and solid I₂.", "Our list of phases has no other structure of this formula, so none was compared.", "r²SCAN+rVV10 puts Cu's and Ag's filled d levels too high, so such a compound's gap is typically 0.6 to 1.1 eV too narrow, and can close.", "With spin–orbit coupling a gap in r²SCAN+rVV10 is usually too narrow, so it needn't be nearer the real one than the gap without."], "structure": {"cell": {"a": 4.575, "b": 7.51, "c": 9.353, "alpha": 65.8, "beta": 75.42, "gamma": 78.36}, "sites": [["Ag", "2i", 0.2134, 0.333, 0.0481], ["C", "2i", 0.0077, 0.9244, 0.5763], ["C", "2i", 0.2577, 0.7776, 0.5905], ["C", "2i", 0.4413, 0.9403, 0.3106], ["C", "2i", 0.4732, 0.7851, 0.4571], ["N", "2i", 0.2117, 0.0808, 0.2935], ["H", "2i", 0.2758, 0.6625, 0.7065], ["H", "2i", 0.3308, 0.3245, 0.5376], ["H", "2i", 0.3869, 0.0498, 0.7956], ["I", "2i", 0.185, 0.6751, 0.134]], "relaxed_in": "r²SCAN+rVV10", "before_relaxation": {"source": "a calculated one from the Open Quantum Materials Database", "space_group": "P-1", "cell": {"a": 4.588, "b": 7.794, "c": 9.332, "alpha": 65.9, "beta": 76.28, "gamma": 79.09}, "sites": [["Ag", "2i", 0.2293, 0.3454, 0.0509], ["C", "2i", 0.0045, 0.923, 0.575], ["C", "2i", 0.2442, 0.7771, 0.5852], ["C", "2i", 0.4309, 0.9451, 0.307], ["C", "2i", 0.456, 0.7879, 0.4507], ["N", "2i", 0.2111, 0.0857, 0.2935], ["H", "2i", 0.2569, 0.6593, 0.6996], ["H", "2i", 0.3551, 0.3212, 0.5468], ["H", "2i", 0.3997, 0.0427, 0.8001], ["I", "2i", 0.1756, 0.6791, 0.1291]]}}, "values": {"formation_energy_eV_per_atom": -0.037, "energy_above_hull_meV_per_atom": 202, "cohesive_energy_eV_per_atom": 4.76, "band_gap_eV": 1.77, "gap_is_direct": false, "least_direct_gap_eV": 2.01, "density_g_per_cm3": 3.53, "volume_Å3_per_atom": 14.09, "magnetic_order": "none", "formation_energy_with_spin_orbit_eV_per_atom": -0.034, "band_gap_with_spin_orbit_eV": 1.66, "least_direct_gap_with_spin_orbit_eV": 1.9, "dimensions_of_bonding": 2, "is_polar": false, "nearest_neighbours_Å": {"C–H": 1.08, "C–N": 1.32, "Ag–N": 2.3, "Ag–I": 2.81}, "neighbours": {"Ag": "1 N at 2.30 Å, 3 I (1 at 2.81, 1 at 2.85 and 1 at 2.96 Å) and 1 Ag at 2.82 Å [AgNI₃ tetrahedron, angles 101 to 122°]", "C1": "1 N at 1.36 Å and 2 C at 1.41 and 1.42 Å", "C2 and C4": "1 H at 1.08 to 1.09 Å and 2 C at 1.37 to 1.41 Å (C–C–C 119°)", "C3": "1 H at 1.09 Å, 1 N at 1.32 Å and 1 C at 1.41 Å (N–C–C 123°)", "N": "2 C at 1.32 and 1.36 Å (119° apart) and 1 Ag at 2.30 Å", "H1, H2 and H3": "1 C at 1.08 to 1.09 Å", "I": "3 Ag (1 at 2.81, 1 at 2.85 and 1 at 2.96 Å)"}, "shortest_distances_of_other_pairs_Å": {"Ag–C": 3.15}, "lowest_mixture_of_other_formulas": [{"formula": "NH4I", "space_group": "P4/nmm", "share_of_atoms": 0.45, "formation_energy_eV_per_atom": -0.499, "structure_is_from": "the Materials Project"}, {"formula": "C", "share_of_atoms": 0.4}, {"formula": "Ag", "share_of_atoms": 0.075}, {"formula": "AgI", "space_group": "P6_3mc", "share_of_atoms": 0.05, "formation_energy_eV_per_atom": -0.269, "structure_is_from": "the Materials Project"}, {"formula": "N2", "space_group": "P4_2/mnm", "share_of_atoms": 0.025, "formation_energy_eV_per_atom": -0.047, "structure_is_from": "the Materials Project"}], "energy_above_that_mixture_meV_per_atom": 202}, "measured": ["Measured: optical gap 2.92 eV (powder, diffuse reflectance)."], "notes_on_the_results": {"notes": ["DFT reaches this structure both by itself and after a learned potential has taken the relaxation's first steps. No distortion of lower symmetry was looked for, except any that an order of spins or orbitals brings, so the crystal may be unstable against one.", "Through its 1 N and 3 I, Ag shares edges with 2 Ag, and corners with 2 Ag (Ag–I–Ag 108°). That count leaves out C.", "The strongest bonds, judged by their lengths, form layers, and the shortest contact between those is H–H at 3.07 Å. Between atoms other than H it is C–I at 3.56 Å.", "No moments survive from a start with parallel spins.", "The band gap is indirect, from the zone-boundary point k = (0, 0, 0.5) to the zone-boundary point k = (0.5, 0, 0). The least direct gap lies at the zone-boundary point k = (0, 0, 0.5). Here k is in the reciprocal axes of the conventional cell."]}, "run_times": {"relaxation_and_ground_state": ["The learned potential PET-MAD, first guess at the structure, which DFT may not use (20 atoms): 20 s on 4 vCPUs (AMD EPYC).", "r²SCAN+rVV10 single point, 2 runs (20 atoms, 36 k-points, spin-polarised): 9 to 10 s each on 16 vCPUs (AMD EPYC).", "r²SCAN+rVV10 single point (20 atoms, 30 k-points): 14 s on 4 vCPUs (Intel Xeon).", "r²SCAN+rVV10 relaxation, 5 runs (20 atoms): from 7 s (36 k-points, 2 steps) to 26 s (36 k-points, 15 steps) on 16 vCPUs (AMD EPYC), summing to 76 s.", "r²SCAN+rVV10 single point with band energies, 2 runs (20 atoms, 36 k-points): 7 s (bands at 29 k-points) and 11 s (bands at 152 k-points) on 16 vCPUs (AMD EPYC).", "r²SCAN+rVV10+SOC single point with band energies, 2 runs (20 atoms, 30 k-points): 13 s (with a search for the band edges over many further k-points) and 14 s (bands at 12 k-points) on 16 vCPUs (AMD EPYC).", "Together these used 40 vCPU-minutes."]}}